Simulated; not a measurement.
{"material": "amorphous SiO₂/largely crystalline HfO₂ with an oxide layer of 50% Ra and 50% Yb", "family": "dipole layers between amorphous silica and largely crystalline hafnia", "design": {"dopant": "Yb", "codopant": "Ra", "share": 50}, "added_cations_1e14_per_cm2": {"Ra": 3.63, "Yb": 3.63}, "method": "Learned potentials made this structure. NEP89 quenched the two films, and PET-MAD relaxed them, and then, with every mass set to 25 u, melted the middle of the stack at 5000 K, held it at 3200 K for 4.5 ps, cooled it to 1400 K in 9 ps and then to 100 K, and relaxed it. r²SCAN in VASP at 420 eV (PAW, Γ point, dipole correction) then relaxed it for up to 12 steps, towards 0.12 eV/Å. Atoms tagged 0 stayed where the potentials put them, and those tagged 2 moved as one body. A threshold shift is the vacuum step of a blank, which is the same stack with a layer of HfO₂, less this stack's. The learned potential is poor for open 4f shells, so it melted Lu in place of Yb, and only the DFT relaxation tells the two apart. There Yb is trivalent, with its 4f electrons held in the core, so their levels are left out of the gap. Our DFT code has no PAW file of Eu, Gd or Yb with 4f in the core, so VASP calculated these cells. The undoped ones are our DFT code's.", "check_against_measurements": "This method missed its check: for six elements, differences between mean shifts were 0.32 V off, where 0.25 was allowed and predicting no change gives 0.44. That supports a large change's direction, and not its size. The other quantities are unchecked. No measured shift was compared for Ra. No measured shift was compared for Yb.", "limits": "There is no silicon channel, gate metal or fixed charge, and the layer was put at the interface by hand. The potentials have no explicit long-range electrostatics. PET-MAD's energies favour large dipoles more than r²SCAN's do, so it probably exaggerates differences between layers. The slab's free faces can set its gap. The melt's height is fixed by an assumed volume for each oxide, which the added thickness mostly repeats.", "note": "This is one small glass. Its step scatters from glass to glass by 0.6 to 1.2 V, depending on the layer, so only the mean of many is a prediction. A state's shares are of its weight inside VASP's PAW spheres, and another division would give other shares.", "zero_of_the_shifts": "The blank only adds HfO₂ to HfO₂, which should shift nothing, yet its vacuum step lies 0.26 ± 0.05 V from that of the stack with no layer, for an unknown cause. So the zero of these shifts is unsure by about that much, and those from the blank were mostly more negative than the measured ones.", "threshold_shift_of_all_cells_V": {"mean": -0.791, "standard_error": 0.085, "cells": 128, "mean_from_the_stack_with_no_layer": -0.526}, "r2SCAN": {"vacuum_step_hafnia_less_silica_eV": -0.959, "slab_gap_eV": 3.748, "highest_filled_state_shares": {"Si": 0.0, "O": 0.93, "Hf": 0.07, "Yb": 0.0, "Ra": 0.0}, "lowest_empty_state_shares": {"Si": 0.02, "O": 0.27, "Hf": 0.39, "Yb": 0.07, "Ra": 0.25}, "threshold_shift_V": -0.002, "largest_force_left_eV_per_angstrom": 0.454, "dopants": {"Ra": {"effective_coordination_number": 5.73, "oxygen_bond_angstrom": 2.802, "share_of_its_oxygens_on_Si": 0.24, "share_of_its_oxygens_on_Hf": 0.92}, "Yb": {"effective_coordination_number": 4.92, "oxygen_bond_angstrom": 2.185, "share_of_its_oxygens_on_Si": 0.83, "share_of_its_oxygens_on_Hf": 0.44}}, "Si_O_Si_bridges": 39, "oxygens_on_one_Si": 18, "O_O_bonds": 0}, "structure_from_the_learned_potentials": {"cell_angstrom": [10.5, 10.5, 29.0], "elements": "Si O Si O O Si Si O Si O O O O Si O Si O O O O Si O Si O O Si Si Si O O O O Si O O Si O O O Si O O O Si O Si O O O O O O O Si Si O O O O O O O Si Si Si O Si O O Si O O Hf Hf Hf Hf Hf O O O Hf Hf O Hf Hf O O O O O O Hf O O O O O O Hf Hf O Hf O O O O O O Hf O O O Hf O Hf O Hf Hf O O O O O Hf O Hf O O O O O Hf Hf O Hf Hf O O O O O O O O O O Yb O O O Ra Ra O O O Yb Yb Ra O Ra Yb O", "tags": "111100101001000000000101111000010101001010100010101100110001111111110011222122222111221121121212111112121112121222121121221212121221122121112122111111111111111111", "positions_angstrom": [[6.919, 4.747, 8.881], [0.692, 3.124, 10.522], [0.181, 2.895, 12.064], [1.176, 1.936, 12.964], [0.617, 8.298, 5.544], [5.634, 7.336, 8.224], [5.684, 6.483, 13.664], [6.863, 6.361, 8.674], [9.268, 8.246, 10.95], [8.092, 10.269, 7.62], [0.619, 5.64, 5.679], [4.789, 7.633, 9.541], [3.835, 1.949, 5.053], [0.667, 4.243, 6.509], [4.625, 6.351, 7.398], [8.202, 0.136, 6.025], [4.425, 3.103, 7.295], [7.179, 9.641, 5.213], [0.771, 4.534, 8.108], [8.822, 2.155, 8.254], [4.677, 1.736, 8.133], [5.358, 4.382, 9.161], [8.435, 2.931, 6.887], [2.485, 8.874, 9.329], [6.458, 1.606, 12.454], [4.223, 3.708, 10.022], [2.205, 0.605, 13.005], [1.352, 7.004, 6.139], [7.817, 1.752, 5.902], [5.42, 7.312, 5.052], [9.778, 3.491, 6.187], [7.644, 8.338, 10.591], [3.579, 0.453, 5.696], [7.43, 7.161, 17.181], [2.006, 3.444, 6.077], [3.68, 8.476, 10.361], [9.753, 10.49, 5.545], [1.272, 7.04, 7.773], [9.423, 6.859, 11.824], [5.799, 8.831, 5.618], [3.77, 0.958, 13.586], [2.869, 7.014, 5.591], [10.493, 4.397, 12.726], [7.788, 0.97, 8.668], [6.238, 1.427, 8.457], [0.658, 9.84, 6.041], [7.636, 4.283, 10.249], [2.009, 0.063, 5.487], [0.829, 5.711, 10.619], [0.725, 9.852, 7.65], [7.925, 0.568, 10.188], [6.823, 9.558, 12.759], [3.978, 0.544, 7.274], [3.627, 3.347, 5.899], [0.233, 5.916, 12.13], [2.58, 0.26, 11.483], [5.976, 8.555, 7.211], [4.214, 4.76, 5.3], [7.401, 4.099, 7.41], [1.001, 6.622, 13.361], [10.291, 8.32, 9.67], [3.976, 2.07, 9.559], [6.354, 8.563, 11.575], [1.224, 4.438, 9.681], [8.505, 1.93, 15.233], [9.568, 9.475, 11.974], [1.049, 8.51, 8.626], [3.076, 7.738, 11.611], [4.566, 9.791, 5.135], [4.319, 6.324, 5.795], [9.164, 2.327, 12.131], [2.838, 4.43, 9.752], [6.933, 4.559, 22.416], [9.52, 2.806, 23.515], [4.27, 9.808, 23.508], [3.415, 3.248, 19.812], [9.522, 9.806, 23.512], [8.373, 1.059, 23.94], [5.524, 6.307, 21.932], [2.802, 6.308, 22.127], [1.686, 4.559, 22.419], [3.571, 5.786, 18.123], [4.84, 5.561, 16.525], [10.435, 2.888, 19.832], [9.519, 6.305, 23.514], [5.564, 4.562, 23.891], [9.75, 4.785, 19.252], [1.549, 4.402, 20.325], [0.314, 8.061, 23.881], [3.403, 10.05, 19.254], [0.649, 2.492, 18.056], [1.686, 8.059, 22.411], [5.227, 2.308, 15.546], [8.372, 4.559, 23.943], [1.838, 1.473, 20.276], [0.313, 4.554, 23.889], [5.966, 9.326, 15.507], [10.019, 0.46, 19.756], [5.286, 9.545, 19.483], [9.759, 0.943, 17.652], [4.308, 5.037, 19.78], [6.935, 8.054, 22.413], [2.998, 3.804, 17.927], [2.799, 2.811, 22.131], [6.944, 0.536, 20.104], [7.843, 3.334, 14.72], [1.611, 6.28, 18.069], [0.275, 2.801, 21.933], [6.706, 1.749, 18.365], [8.054, 6.305, 22.121], [6.855, 8.304, 20.226], [5.521, 2.817, 21.931], [6.937, 1.059, 22.413], [2.799, 9.81, 22.119], [1.463, 9.989, 19.614], [5.562, 1.06, 23.88], [6.041, 4.04, 15.696], [8.56, 9.455, 19.798], [8.373, 8.052, 23.94], [7.785, 1.343, 16.574], [8.049, 2.81, 22.126], [3.123, 8.062, 23.938], [0.945, 10.215, 17.692], [4.27, 2.81, 23.517], [1.621, 8.063, 20.305], [1.684, 1.058, 22.413], [4.369, 7.175, 14.359], [3.123, 1.057, 23.939], [9.516, 7.696, 19.637], [0.272, 9.81, 21.927], [5.564, 8.059, 23.884], [5.721, 7.578, 16.382], [8.276, 0.513, 12.107], [3.122, 4.562, 23.948], [4.272, 6.309, 23.517], [0.498, 6.374, 19.778], [5.522, 9.804, 21.924], [5.714, 0.019, 17.879], [6.784, 3.711, 17.469], [8.661, 2.326, 18.878], [0.279, 6.304, 21.934], [5.745, 4.846, 13.608], [0.313, 1.054, 23.887], [8.046, 9.806, 22.131], [4.898, 2.236, 19.103], [5.928, 7.114, 12.173], [2.551, 7.961, 13.519], [4.994, 9.46, 10.996], [4.714, 7.67, 18.22], [10.041, 1.966, 15.731], [7.144, 5.753, 19.188], [8.791, 8.574, 15.245], [1.707, 9.878, 13.933], [6.881, 6.765, 14.726], [8.613, 9.774, 17.882], [4.518, 1.127, 11.508], [5.874, 0.575, 14.417], [3.102, 1.196, 16.832], [8.226, 0.687, 14.22], [10.446, 4.543, 16.547], [6.911, 3.666, 12.135], [4.758, 3.39, 11.501]]}, "structure_after_r2SCAN": {"cell_angstrom": [10.5, 10.5, 29.0], "elements": "Si O Si O O Si Si O Si O O O O Si O Si O O O O Si O Si O O Si Si Si O O O O Si O O Si O O O Si O O O Si O Si O O O O O O O Si Si O O O O O O O Si Si Si O Si O O Si O O Hf Hf Hf Hf Hf O O O Hf Hf O Hf Hf O O O O O O Hf O O O O O O Hf Hf O Hf O O O O O O Hf O O O Hf O Hf O Hf Hf O O O O O Hf O Hf O O O O O Hf Hf O Hf Hf O O O O O O O O O O Yb O O O Ra Ra O O O Yb Yb Ra O Ra Yb O", "tags": "111100101001000000000101111000010101001010100010101100110001111111110011222122222111221121121212111112121112121222121121221212121221122121112122111111111111111111", "positions_angstrom": [[6.979, 4.76, 8.898], [0.866, 3.283, 10.542], [0.389, 3.101, 12.083], [1.492, 2.298, 12.989], [0.617, 8.298, 5.544], [5.634, 7.336, 8.224], [5.662, 6.96, 13.629], [6.863, 6.361, 8.674], [9.283, 8.372, 10.971], [8.092, 10.269, 7.62], [0.619, 5.64, 5.679], [4.774, 7.596, 9.517], [3.835, 1.949, 5.053], [0.667, 4.243, 6.509], [4.625, 6.351, 7.398], [8.202, 0.136, 6.025], [4.425, 3.103, 7.295], [7.179, 9.641, 5.213], [0.771, 4.534, 8.108], [8.822, 2.155, 8.254], [4.677, 1.736, 8.133], [5.443, 4.325, 9.146], [8.435, 2.931, 6.887], [2.514, 8.95, 9.25], [6.604, 1.933, 12.43], [4.254, 3.758, 10.008], [2.424, 0.931, 13.165], [1.352, 7.004, 6.139], [7.817, 1.752, 5.902], [5.42, 7.312, 5.052], [9.778, 3.491, 6.187], [7.684, 8.463, 10.557], [3.579, 0.453, 5.696], [7.557, 8.033, 17.005], [2.006, 3.444, 6.077], [3.715, 8.542, 10.266], [9.753, 10.49, 5.545], [1.272, 7.04, 7.773], [9.495, 6.959, 11.781], [5.799, 8.831, 5.618], [3.985, 1.365, 13.583], [2.869, 7.014, 5.591], [10.659, 4.606, 12.728], [7.788, 0.97, 8.668], [6.238, 1.427, 8.457], [0.658, 9.84, 6.041], [7.694, 4.38, 10.292], [2.009, 0.063, 5.487], [0.975, 5.866, 10.595], [0.725, 9.852, 7.65], [7.934, 0.631, 10.2], [6.675, 9.957, 12.571], [3.978, 0.544, 7.274], [3.627, 3.347, 5.899], [0.364, 6.121, 12.104], [2.76, 0.26, 11.733], [5.976, 8.555, 7.211], [4.214, 4.76, 5.3], [7.401, 4.099, 7.41], [1.08, 6.922, 13.322], [10.336, 8.422, 9.709], [4.024, 2.098, 9.589], [6.357, 8.832, 11.448], [1.319, 4.575, 9.65], [8.6, 2.344, 15.089], [9.52, 9.596, 12.027], [1.063, 8.529, 8.626], [3.11, 7.832, 11.521], [4.566, 9.791, 5.135], [4.319, 6.324, 5.795], [9.466, 2.38, 12.134], [2.935, 4.548, 9.602], [7.278, 5.071, 22.218], [9.865, 3.318, 23.317], [4.614, 10.32, 23.31], [3.559, 3.632, 19.504], [9.867, 10.317, 23.314], [8.718, 1.571, 23.742], [5.868, 6.818, 21.734], [3.147, 6.82, 21.929], [2.031, 5.071, 22.221], [3.87, 6.3, 18.103], [5.119, 6.148, 16.466], [10.599, 3.499, 19.68], [9.864, 6.816, 23.316], [5.909, 5.073, 23.693], [9.91, 5.354, 19.336], [1.818, 4.906, 20.122], [0.658, 8.573, 23.683], [3.62, 10.403, 19.128], [0.936, 3.016, 17.991], [2.031, 8.571, 22.213], [5.185, 2.83, 15.479], [8.717, 5.071, 23.745], [2.179, 1.902, 20.125], [0.658, 5.066, 23.691], [5.326, 9.909, 15.434], [10.259, 1.008, 19.64], [5.511, 9.994, 19.438], [10.052, 1.516, 17.521], [4.537, 5.379, 19.662], [7.28, 8.566, 22.215], [3.292, 4.357, 17.656], [3.144, 3.323, 21.933], [7.257, 1.094, 20.006], [7.794, 3.636, 14.456], [1.89, 6.768, 17.906], [0.62, 3.313, 21.735], [6.91, 2.213, 18.266], [8.399, 6.816, 21.923], [7.169, 8.833, 20.081], [5.865, 3.329, 21.734], [7.281, 1.57, 22.215], [3.144, 10.321, 21.922], [1.675, 10.463, 19.525], [5.907, 1.572, 23.682], [6.128, 4.447, 15.68], [8.818, 10.028, 19.59], [8.718, 8.563, 23.742], [7.743, 1.853, 16.374], [8.393, 3.322, 21.928], [3.468, 8.574, 23.74], [1.146, 10.699, 17.618], [4.615, 3.322, 23.319], [1.922, 8.518, 20.148], [2.029, 1.57, 22.215], [4.268, 7.514, 14.252], [3.468, 1.569, 23.741], [9.856, 8.317, 19.405], [0.616, 10.322, 21.729], [5.908, 8.571, 23.686], [5.807, 8.197, 16.291], [8.34, 0.755, 12.112], [3.467, 5.074, 23.75], [4.616, 6.821, 23.319], [0.755, 6.886, 19.58], [5.867, 10.316, 21.726], [6.042, 0.365, 17.835], [6.848, 4.16, 17.436], [8.901, 2.837, 18.654], [0.623, 6.816, 21.736], [5.841, 5.334, 13.654], [0.658, 1.566, 23.689], [8.39, 10.318, 21.933], [5.034, 2.529, 18.936], [5.876, 7.426, 12.078], [2.584, 8.426, 13.359], [5.013, 9.608, 10.71], [4.946, 8.137, 18.22], [10.123, 2.479, 15.606], [7.428, 6.365, 18.959], [9.234, 8.902, 15.228], [1.875, 10.321, 14.207], [6.839, 7.53, 14.572], [8.876, 10.418, 17.698], [4.743, 1.187, 11.53], [6.034, 1.092, 14.525], [3.458, 1.116, 16.716], [8.371, 0.954, 14.196], [11.8, 4.7, 15.985], [6.836, 3.992, 12.208], [4.738, 3.523, 11.52]]}, "run_times": ["melt and quench of 2 cells with the learned potential PET-MAD, 64 runs (162 atoms): 2,057 to 6,083 s each on 4 vCPUs (AMD EPYC, Intel Xeon).", "r²SCAN relaxation in VASP, 128 runs (162 atoms): 1,213 to 7,098 s each on 16 vCPUs (AMD EPYC, Intel Xeon).", "HSE06 single point in VASP, 4 runs (162 atoms): 1,849 to 2,240 s each on 16 vCPUs (AMD EPYC, Intel Xeon)."]}